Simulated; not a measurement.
{"formula": "TlCuUTe3", "space_group": "Cmcm", "property": "magnetic ordering temperature, exchange couplings and magnons", "method": {"name": "r²SCAN linear response, with a classical Monte Carlo", "program": "The DFT code and UppASD 6.0.2", "known_error": "Our tests had too few crystals with such spins to give its error."}, "notes": ["These values belong to the calculated collinear order, which may well not be the real one, and another order would have others.", "The spins are turned slightly, with all the electrons free to relax, and the energy is mapped on E = −Σ J e·e over pairs of unit vectors, so a positive J favours parallel spins.", "The response is on a k-mesh of 96 points, with 132 empty bands and a smearing of 0.05 eV.", "The Curie–Weiss temperature is much rougher than an ordering temperature, and can have the wrong sign where couplings compete.", "With the same couplings, quantum spins S would have mean-field and Curie–Weiss temperatures (S + 1)/S times as large as these classical ones.", "The remaining notes are on the crystal's structure and ground state.", "A partly filled 5f shell has several states in r²SCAN, and a calculation can end in one that is up to 0.1 eV per atom above the lowest, with another gap and another ranking of the magnetic orders.", "The ground state's moments on uranium are the spins alone, without the orbital moments that spin–orbit coupling brings. The real moments on uranium, and their order, may be quite different, or they may vanish.", "With spin–orbit coupling a gap in r²SCAN+rVV10 is usually too narrow, so it needn't be nearer the real one than the gap without.", "r²SCAN+rVV10 can choose the wrong magnetic order, or give one to a crystal that really has none."], "caution": "Some of these results are doubtful; see the notes after them.", "structure": {"cell": {"a": 4.274, "b": 15.235, "c": 11.324}, "sites": [["Tl", "4c", 0, 0.2485, 0.25], ["Cu", "4c", 0, 0.5337, 0.25], ["U", "4a", 0, 0, 0], ["Te", "4c", 0, 0.93, 0.25], ["Te", "8f", 0, 0.3637, 0.5655]], "relaxed_in": "r²SCAN+rVV10", "starting_structure": "a calculated one from the Open Quantum Materials Database"}, "values": {"curie_temperature_K": null}, "ground_state": {"method": "r²SCAN+rVV10", "program": "dft", "energy_above_hull_meV_per_atom": 0, "magnetic_order": "ferromagnetic", "kind_of_order_is_decided_in_this_method": false}, "notes_on_the_results": {"notes": ["Because of the f moments of U, none of the figures below is given as a value.", "In this calculation it is an insulator, with a gap of 0.21 eV. That is judged on a k-mesh, between whose points so narrow a gap may close. Its spins are U 2.00 μB, with what they induce around them. Spin–orbit coupling is left out, and the functional describes the f moments of U badly, so what follows may be far from the truth.", "The chief couplings in meV, each with the first atom's number of such neighbours: U–U −4.49 (2 at 4.27 Å), +2.30 (2 at 5.66 Å), −0.17 (4 at 7.91 Å), −1.13 (2 at 8.55 Å).", "All of one atom's couplings add up to: U −7.19 meV. The model fades them out between 7 and 14 Å, and each sum is of the faded ones, though the chief couplings are given whole.", "Cooled in UppASD, the model ends in a spiral or canted state, 9.5 meV per spin below this order. In that state the U–U pairs at 4.27 Å that are parallel in this order have a mean cosine of −0.98, and the U–U pairs at 7.91 Å that are parallel in this order have a mean cosine of −0.11.", "In a classical Monte Carlo (UppASD) the cooled state orders at 13 K, against 46 K in mean field. That state isn't the collinear order that was calculated. Couplings from small turns may not hold so far from the calculated order, so they suggest only that turning some spins would lower it. In one direction its order has next to no stiffness, since its layers or chains are hardly coupled or since couplings cancel, and a lone layer or chain of such spins never quite orders. So the Monte Carlo's figure is only an estimate: the temperature at which the order spreads across the finite sample that was simulated, or across one of its layers. Whether and where the real crystal orders would depend on its anisotropy and on quantum fluctuations, which are left out. The Curie–Weiss temperature is −28 K for these classical spins.", "In our tests this response put near neighbours' couplings up to about 4 meV too far in favour of the order that it started from. With couplings as weak as these, that can decide whether the order is stable, and raise its temperature and its magnons' energies and speeds.", "The remaining notes are on the crystal's structure and ground state.", "The magnetic order is undecided, since the states that were compared may fill their orbitals differently.", "In r²SCAN+rVV10, a gap as narrow as this crystal's is often half the real one, or less."]}, "run_times": {"this_property": ["r²SCAN single point (12 atoms, 40 k-points, spin-polarised, light settings): 63 s on 4 vCPUs (Intel Xeon).", "r²SCAN single point with exchange couplings (12 atoms, 96 k-points, spin-polarised): 13 min on 16 vCPUs (Intel Xeon).", "UppASD, classical Heisenberg Monte Carlo temperature scan with the model's ground state (2 spins and 58 couplings per cell, supercells of some thousands of spins): 33 s on 16 vCPUs (Intel Xeon).", "Together these used 3.6 vCPU-hours."]}}